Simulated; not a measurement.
{"formula": "CdGeAsP", "space_group": "Cc", "property": "point defect", "of": {"defect": "Li on Cd's site"}, "method": {"name": "DD-RSH-CAM supercell at one k-point, with the atoms held where r²SCAN left them after a search in PBEsol, and corrected for its size", "program": "VASP 6.6.1, with our DFT code for the band gap and the permittivities, and pydefect 0.10.1 for the correction", "known_error": "Four deep acceptors' levels were 0.4 to 1.2 eV deeper than measured."}, "notes": ["Charges from +1 to −1 were calculated, in a supercell of 48 atoms whose images lie 10.8 Å apart. There, at one mean-value k-point, away from Γ, VASP relaxed eight defect structures with PBEsol, and then, with r²SCAN, the best at each charge that the defect held. A relaxation stops, often at its first step in the second functional, once it is predicted to gain under 4 meV more in the first or 8 meV in the second, and that gain is counted. One that runs out of steps may have up to 50 meV left. The size correction (after Kumagai and Oba) uses a static permittivity of 14.8 to 14.9 by axis.", "Only the nearest neighbours are listed, so longer bonds may be left out.", "A shallow level's depth isn't the hybrid's own, since the model takes its mass and permittivity from the study in r²SCAN."], "caution": "Some of these results are doubtful; see the notes after them.", "structure": {"cell": {"a": 8.302, "b": 8.304, "c": 6.871, "beta": 126.49}, "sites": [["Cd", "4a", 0, 0.1343, 0], ["Ge", "4a", 0.0128, 0.3795, 0.5005], ["As", "4a", 0.1481, 0.1378, 0.7493], ["P", "4a", 0.1182, 0.3931, 0.2513]], "relaxed_in": "r²SCAN", "starting_structure": "a calculated one from the Open Quantum Materials Database"}, "values": {"host_band_gap_eV": 1.08, "stable_charges": [0, -1], "transition_levels": [{"charges": "0/-1", "above_valence_band_eV": 0.01, "below_conduction_band_eV": 1.07, "kind": "shallow acceptor"}]}, "ground_state": {"method": "r²SCAN", "program": "our DFT code", "energy_above_hull_meV_per_atom": 3, "magnetic_order": "none"}, "notes_on_the_results": {"notes": ["VASP then ran DD-RSH-CAM on two of the defect's structures and on the perfect cell, with the atoms held. Those are the states that were stable in r²SCAN or might become so, and the hybrid hasn't tested any other charge. The valence-band top is the perfect cell's highest level, moved by r²SCAN's step from its k-point to the true top, and the gap of 1.1 eV is DD-RSH-CAM's by our DFT code. DD-RSH-CAM's share of exact exchange falls from 100% at short range to 8% at long range, which is the inverse of the crystal's electronic permittivity, and is half way between at 0.4 Å.", "As the Fermi level rises through the gap, the defect's charge goes from 0 to −1. (0/−1) is shallow: no deeper state of its hole was found, and a hydrogen-like model with a calculated band mass of 0.25 free-electron masses binds it by roughly 0.015 eV. No positive state was found to be stable in the gap.", "Counting from the valence-band top, the study from r²SCAN's energies, in HSE06's gap of 1.0 eV, has (0/−1) shallow, about 0.015 eV from the valence-band top by a hydrogen-like model.", "At a charge of −1, it has 2 P at 2.46 Å and 2 As at 2.54 Å, where Cd had 2 P at 2.56 Å and 2 As at 2.65 Å.", "In DD-RSH-CAM some of the charge is in a band at a charge of 0, so that state is left out.", "These further numbers aren't settled. A state at a charge of 0 isn't counted, since some of the charge is in a band. If it is counted, then by DD-RSH-CAM's own states, at 0 and −1, (0/−1) lies 0.16 eV inside the valence band. The energy of so spread a hole depends on the cell. At its one k-point, the perfect crystal's highest filled level lies 0.46 eV below the valence-band top, and the hole gains up to 0.15 eV by exchange with itself.", "The remaining notes are on the crystal's structure and ground state.", "At its size, the gap in r²SCAN is typically 20 to 40% too narrow, by our tests, and can be under half the real one."]}, "run_times": {"this_property": ["Our DFT code, r²SCAN DFPT permittivity and Born charges with their ground state (8 atoms, 200 k-points, further k-points of its own for the field's response): 3.7 min on 16 vCPUs (AMD EPYC).", "Our DFT code, RPA@r²SCAN dielectric matrix at one q-point with its ground state (8 atoms, 4 k-points, 794 empty bands, 150 eV screening cutoff): 30 s on 16 vCPUs (AMD EPYC).", "Our DFT code, DD-RSH-CAM single point (8 atoms, 75 k-points): 75 s on 16 vCPUs (AMD EPYC).", "Our DFT code, DD-RSH-CAM's screened stand-in single point with band energies (8 atoms, 75 k-points, bands at 3 k-points): 2.1 min on 16 vCPUs (AMD EPYC).", "Our DFT code, r²SCAN single point (8 atoms, 60 k-points): 8 s on 4 vCPUs (AMD EPYC).", "Our DFT code, HSE06 single point with band energies (8 atoms, 75 k-points, bands at 3 k-points): 78 s on 16 vCPUs (AMD EPYC).", "Our DFT code, r²SCAN single point with band energies (8 atoms, 5×5×5 k-mesh, bands at 4 k-points): 14 s on 4 vCPUs (AMD EPYC).", "Our DFT code, r²SCAN DFPT Γ-point phonons, permittivity and Born charges with their ground state (8 atoms, 200 k-points, further k-points of its own for the field's response): 4.7 min on 16 vCPUs (AMD EPYC).", "pydefect, finite-size charge corrections, 8 runs: 2 to 3 s each on 4 vCPUs, summing to 17 s.", "Its runs, timed or not, include those on the perfect crystal, and the semilocal search for the defect's structures."]}}